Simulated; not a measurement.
{"film": "amorphous Sn–Zn oxide (Sn:Zn = 2:1)", "defect": "one added H", "series": "Added H atoms in amorphous Sn–Zn oxide (Sn:Zn = 2:1), from site to site", "method": "Plane-wave PAW DFT in our DFT code, at the one k-point (¼, ¼, ¼) and at the film's own fixed lattice. r²SCAN found the structures, with the middle of a smooth cutoff at 330 eV in the searches and then at 540 eV. HSE06, DD-PBE0 and HISS are single points at those structures, at 510 eV. DD-PBE0 has 1/ε∞ = 0.261 of exact exchange, by the film's calculated ε∞, and HISS is a double range-separated hybrid. An even number of electrons was relaxed without spin, and then tested for a lower magnetic state in r²SCAN, but in the hybrids only at saddles with a narrow gap. \"HSE06, relaxed\" is no single point, but has each structure converged again in HSE06. At each charge DFT relaxed starting structures about the site, and for a full shell that stayed there a learned potential proposed more. The lowest form at the site was taken, which needn't be the lowest in the cell. Where hops were searched, it then settled, step by step, into any lower minimum that it reaches with its electrons kept, either over less than 0.2 eV or, if that minimum is no hop away, by a way no higher than its lowest hop. Values are for the settled form unless they say otherwise. H was searched throughout one sphere, of radius 3.5 Å about an O, so its forms lie at different places. At +1 it's a hydroxyl. At −1 it was searched as H⁻ on metal, and separately as a hydroxyl beside two electrons that metals trap within 4.2 Å of the H, and a level takes the lower of those in each method unless it says otherwise. That second search mostly began by drawing two metals together as the O between them made way, or by making room for a lone pair on any Sn, Sb or Ge. It had no learned potential, hops or settling, so how fast its form arises is unknown, and charge 0 wasn't started from it. A formation energy has the Fermi level at the conduction edge, counts O from ½O₂ and H from ½H₂ at rest, and has Kumagai and Oba's correction for a charge's images. A level (q/q′) is the Fermi level at which those charges tie. Levels are counted from the same method's conduction edge in the perfect cell, with its atoms at rest, so a negative one is in the gap and a positive one in the band. That edge is at Γ, from a 2×2×2 mesh. Electrons that spread over more than a quarter of the atoms are the band's, and give no value. Atoms' shares and charges, lengths and harmonic wavenumbers are r²SCAN's. A free energy adds the ideal gas and three modes for each atom that comes or goes, and no other change in the film's vibrations or edges. To see whether the glass itself had relaxed, each full shell's form was undone, with any missing O put back in the best of up to 25 holes. A form one hop away wasn't, and may include such a gain. It's the end of one of the lowest few hops, and others may end lower. A metal counts as bonded to O and to H within 2.6 and 2.35 Å for Sn and 2.5 and 2.25 Å for Zn. A bond to O is broken or made if it passes that by 0.15 Å on both sides. Coordinates are in Å from the O, the vacant site, the H or the middle of two H.", "film's_making": "The film is modelled by 6 cubic and periodic cells of 152 atoms, with no surface and no hydrogen of their own. They're fully oxidised (Sn at +4, Zn at +2), so no cation dopes them, and they have no carriers. A learned potential cooled each from a melt, at 30 K/ps from 1,900 to 700 K, at no pressure. Its cations began mixed at random, and cells so small can't show whether they would separate. r²SCAN relaxed the cells to zero pressure, though a cube keeps a shear stress, mostly of 1 to 2 GPa, and aged them: it put a vacancy (neutral, and +2) or a proton at each O, or a hydride beside each metal atom, relaxed, undid that and relaxed again, and kept forms that were over 0.04 eV lower with no O–O or metal–metal bond. A wider search can still find lower ones. A sputtered or ALD film isn't made so, and its structure may differ.", "known_errors": "A random sample of defects was repeated, across some tens of amorphous oxides of In or Sn with various other cations. At the same structures, 34 r²SCAN levels differed in VASP by 0.03 eV, and 70 formation energies by 0.05 (root mean squares; 2 and 4% of the gap). From each method's conduction edge, 136 levels lay on average 0.53 eV higher in r²SCAN than in the RPA with G₀W₀'s edge, and 0.38 higher in HSE06 (20 and 14% of G₀W₀'s gap). DD-PBE0's and HISS's differed from the RPA's by 2 and 4% of it (root mean squares), though their gaps are 19 and 23% wider. None of those was a one-electron level, or that of a hydroxyl's own search. At 16 sites in ten oxides with other cations than In, Ga and Zn, about 50% more starts were added to r²SCAN's search for a hydroxyl at −1. Fourteen kept their energy within 0.05 eV. One came out 0.09 eV higher, and one 0.74 lower, which lowers its level by about a third of r²SCAN's gap. The following tests are of the same methods in amorphous In–Ga–Zn oxides. At 34 sites r²SCAN's search was repeated with twice the effort and another seed. Of their 60 forms, 49 kept their energy within 0.05 eV. Seven came out lower, by up to 0.4 eV (about 30% of r²SCAN's gap), and four higher, by up to 0.75. Forms in five compositions were relaxed again in cells eight times as large, in r²SCAN at the lower cutoff and with no new search. Some bare vacancies then gave their electrons to the band, and fell by 0.4 to 1.5 eV (30% of r²SCAN's gap or more), so the small cell can hold forms that a film wouldn't. They were all three neutral ones whose filled level lay within 0.3 eV of the conduction edge, three of 13 from there to 0.7, and seven of nine at +1 within 0.6, but none of 13 deeper forms. With electrons kept at the defect, 39 levels moved by 0.05 eV (root mean square; 4% of that gap), and 81 formation energies by 0.06, but 20 others, in which more than five atoms move over 0.5 Å, by 0.18 (15%). Those tests were made before the hydroxyl was searched at −1. With about twice the starts its energy stayed within 0.05 eV at 17 of 24 sites, fell at six, by up to 0.3 eV (about 25% of r²SCAN's gap), and rose at one, by 0.4. A site then also starts from the whole cell's other minima, which lowered about one in eight, by a median of 0.3 eV and up to 1.2. Others may be missed by as much. In cells eight times as large, 20 forms with two electrons trapped beside one H were relaxed again too. Five of the nine whose filled level lay over r²SCAN's conduction edge or within 0.3 eV of it gave them to the band, but none of 11 deeper ones. With their electrons kept, their levels moved by 0.05 eV (root mean square; 3% of r²SCAN's gap). With the hydroxyl, 13 r²SCAN levels differed in VASP by 0.02 eV (2% of the gap), and 11 lay on average 0.57 eV over the RPA's, HSE06's 0.36 over, DD-PBE0's 0.04 under and HISS's 0.06 over (19, 12, 1 and 2% of G₀W₀'s gap). The correction for images puts its whole charge at the H, which by a model of two point charges lowers its level by about 0.02 eV.", "lab_check": "Nothing that this method gives for defects in this film has been checked against measurements. Against six measured amorphous oxides with Sn or Mg, HSE06's gaps were on average 31% too narrow, and HISS's and DD-PBE0's 12 and 15% off (root mean squares). What follows is of the same method in oxides of In, Ga and Zn alone. We found no measured thermodynamic level or formation energy of this defect in an amorphous film, so those and their trends with composition are unchecked. r²SCAN and HSE06 make H a shallow donor in crystalline ZnO, In₂O₃ and β-Ga₂O₃, as H or muonium is observed to be, while DD-PBE0 and HISS put its (+1/−1) level 0.3 eV under β-Ga₂O₃'s conduction edge. In dense amorphous InGaZnO₄ each method makes the lowest H⁺ stabler than the lowest H⁻ up to the conduction edge, in all eight cells, and in HSE06 no neutral atom was stable at any of 58 sites, as measured carriers and muons imply. A hydroxyl beside two trapped electrons, which was searched after that check, is stabler than the cell's lowest H⁺ at the edge in one of them in DD-PBE0 and HISS, and in none in r²SCAN or HSE06. With no bar set, H⁻'s filled level there (at the 50 or so sites where it stood out from the valence band) was on average 27% shallower in HSE06 than a measured state that grows with H but may be OH's, and 3 to 6% deeper in HISS and DD-PBE0. Five of hydrogen's harmonic wavenumbers in crystalline ZnO and In₂O₃ were 5.3% from measured ones in r²SCAN (root mean square, with the stretches' anharmonicity taken out), which just misses our bar of 5%. HSE06's gap of amorphous InGaZnO₄ is 21% under measured ones, and DD-PBE0's and HISS's are 8 to 9% over.", "cell": {"atoms": "Sn38 Zn19 O95", "side_Å": 12.52, "film's_density_g/cm³": 6.33}, "site": "cell 2, site 127, an O that was chosen at random, apart from its cell's others", "cell's_gap_eV": {"r²SCAN": 1.11, "HSE06": 2.19, "DD-PBE0": 3.0, "HISS": 3.1, "HSE06, relaxed": 2.29}, "calculated_static_permittivity_in_the_correction": 14.4, "charges": [{"charge": "+1", "starting_structures": "58, of which 16 went to another place or bonding", "hydrogen_is": "a hydroxyl", "hydrogen": [{"nearest_O_Å": 0.984, "next_O_Å": 1.76, "between_those_O_Å": 2.72, "nearest_O's_metals": "Sn at 2.05 Å (6 O), Sn at 2.16 Å (6 O)", "Bader_charge_e": 0.62}], "from_the_chosen_site_Å": 3.0, "film's_change": {"furthest_move": "Zn by 3.04 Å", "move_over_0.5_Å": "5 Zn, 2 Sn and 3 O", "bonds_broken": "4 Sn–O and 7 Zn–O", "bonds_made": "3 Sn–O and 7 Zn–O"}, "atoms_within_3.5_Å_xyz": "H 0.00 0.00 0.00; O -0.92 0.33 -0.10; O 1.50 -0.91 -0.17; Zn 0.33 -2.46 0.00; Sn -1.02 1.76 -1.57; O 0.81 0.72 -2.38; O -0.06 1.47 2.24; Sn -1.95 1.36 1.49; O 0.24 -2.05 2.08; O 0.32 -2.05 -2.24; Sn 2.98 0.08 0.71; O 2.34 1.93 0.38; Sn 2.06 -1.11 -2.14; Sn 0.10 -0.34 3.16; O -1.54 2.93 0.08; O -1.43 -3.04 0.12; O -1.93 -0.33 2.75; O 2.15 -0.11 2.60; O 0.61 3.09 -1.24; O -2.51 0.49 -2.36", "H's_wavenumbers_cm⁻¹": [3327, 1097, 790], "of_which_the_images'_correction_in_r²SCAN_eV": 0.02}, {"charge": "0", "searched_without": "any start from the hydroxyl beside trapped electrons, which with one electron may be a form too, and the lowest", "starting_structures": "2, of which 2 gave electrons to the conduction band", "no_form": "r²SCAN found none here, and the hybrids weren't tried."}, {"charge": "−1", "searched_as": "H⁻ on metal", "starting_structures": "45, of which 2 went to another place or bonding and 23 gave electrons to the conduction band", "hydrogen_is": "H on metal", "hydrogen": [{"nearest_O_Å": 2.185, "its_metals": "Sn at 1.69 Å (4 O)", "Bader_charge_e": -0.29}], "from_the_chosen_site_Å": 1.94, "film's_change": {"furthest_move": "O by 0.34 Å"}, "atoms_within_3.5_Å_xyz": "H 0.00 0.00 0.00; Sn 1.11 0.04 1.27; O 0.03 1.90 -1.08; O -1.47 -1.68 -0.49; Zn -1.88 -0.77 1.18; O 0.53 -0.38 -2.49; Zn 1.82 -1.31 -1.35; O -0.37 -0.88 2.48; O 2.67 0.13 -0.07; O -2.38 1.11 0.65; O 1.21 -2.44 0.12; O 0.62 1.69 2.29; Sn -1.21 -1.32 -2.48; Sn -1.22 2.95 0.01; Sn 0.41 1.60 -2.99; Sn -0.57 -3.39 -0.12", "H's_wavenumbers_cm⁻¹": [2019, 758, 643], "highest_filled_Kohn–Sham_level_with_over_8%_on_H,_where_near_or_over_the_valence_edge_eV": {"r²SCAN": -0.82, "HSE06": -1.72, "DD-PBE0": -2.5, "HISS": -2.53, "HSE06, relaxed": -1.83}, "of_which_the_images'_correction_in_r²SCAN_eV": 0.1, "a_lower_form_one_hop_away": {"hop": "H moves among the metals", "barrier_in_r²SCAN_eV": 0.81}, "to_add_for_a_free_energy_eV": {"for its H, against 0.05 bar of H₂": {"100 °C": 0.33, "250 °C": 0.45}}}, {"charge": "−1", "searched_as": "a hydroxyl beside two trapped electrons", "starting_structures": "125, of which 24 went to another place or bonding, 68 gave electrons to the conduction band and 7 trapped their charge elsewhere in the film", "hydrogen_is": "a hydroxyl", "hydrogen": [{"nearest_O_Å": 1.0, "next_O_Å": 1.64, "between_those_O_Å": 2.63, "nearest_O's_metals": "Sn at 2.05 Å (5 O), Sn at 2.13 Å (3 O)", "Bader_charge_e": 0.66}], "trapped_electrons": {"of_the_highest_filled_level": "Sn with 3 O has 17% (and gains 1.02 e), Zn with 5 O has 6% (and gains 0.00 e)", "closest_of_those_metals": "Sn–Zn at 3.08 Å, against 3.21 in the perfect film"}, "from_the_chosen_site_Å": 3.02, "film's_change": {"furthest_move": "O by 3.03 Å", "move_over_0.5_Å": "13 O, 2 Sn and 8 Zn", "bonds_broken": "8 Sn–O and 10 Zn–O", "bonds_made": "4 Sn–O and 6 Zn–O"}, "atoms_within_3.5_Å_xyz": "H 0.00 0.00 0.00; O -0.23 0.64 0.73; O 0.12 -0.92 -1.36; O 2.15 -0.60 0.08; Sn 0.49 2.65 0.68; Sn 1.34 -2.40 -0.56; Sn -0.92 0.38 2.65; Sn -1.74 -1.76 -1.48; O -2.31 0.14 -1.76; O -2.33 -1.75 0.46; Zn -3.01 0.90 -0.12; O 0.52 -2.90 1.28; Zn 0.50 -0.38 -3.24; O -2.72 0.85 1.83; Zn 3.18 0.68 -1.11", "H's_wavenumbers_cm⁻¹": [2999, 1154, 735], "trapped_electrons'_Kohn–Sham_level_eV": {"r²SCAN": -1.02, "HSE06": -1.82, "DD-PBE0": -2.59, "HISS": -2.5, "HSE06, relaxed": -1.9}, "of_which_the_images'_correction_in_r²SCAN_eV": 0.04, "relaxed_at_+1,_in_r²SCAN_at_the_lower_cutoff": {"over_the_form_given_at_+1_eV": 1.32, "film's_furthest_atom_from_its_first_place_Å": 3.12}}], "notes": ["In the first form at −1, r²SCAN's search found a way under 0.2 eV high on which it gives electrons to the conduction band.", "In the second form at −1, the film doesn't go back once the defect is undone, but in r²SCAN stays 1.40 eV over where it began."], "note_on_the_runs": "A run of rough relaxations has up to four, with the time of all and the steps of the longest.", "run_times": ["rough r²SCAN relaxations of a search, in our DFT code, 69 runs (152 to 153 atoms): 56 to 2,639 s each on 4 vCPUs (AMD EPYC, Intel Xeon).", "relaxations with a learned potential, and not DFT, 2 runs (153 atoms): 3 to 8 s each on one shared H100.", "r²SCAN relaxation and single point, in our DFT code, 6 runs (152 to 153 atoms): 132 to 306 s each on 8 vCPUs (AMD EPYC, Intel Xeon).", "single points in HSE06, DD-PBE0, HISS, with the search for lower states, in our DFT code (153 atoms): 43 s on one H100.", "HSE06 relaxation and single point, in our DFT code (153 atoms): 23 s on one H100.", "r²SCAN force constants by finite differences, in our DFT code, 3 runs (153 atoms): 151 to 470 s each on 8 vCPUs (AMD EPYC, Intel Xeon).", "single points in HSE06, DD-PBE0, HISS, with the search for lower states, in our DFT code, 3 runs (152 to 153 atoms): 527 to 710 s each on 16 vCPUs (AMD EPYC).", "HSE06 relaxation and single point, in our DFT code, 3 runs (152 to 153 atoms): 331 to 1,295 s each on 16 vCPUs (AMD EPYC).", "the molecule H₂ in each method, in our DFT code (2 atoms): 115 s on 8 vCPUs (AMD EPYC 9755).", "single points in r²SCAN, HSE06, DD-PBE0, HISS, with the search for lower states, in our DFT code (152 atoms): 1,984 s on 32 vCPUs (AMD EPYC).", "single points in HSE06, with the search for lower states, in our DFT code (152 atoms): 37 s on one H100."]}